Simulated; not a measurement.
{"formula": "Dy3InS6", "space_group": "Pnnm", "property": "refractive index and optical absorption", "method": {"name": "r²SCAN by independent particles, moved to HSE06's gap, without excitons, local fields, phonons or spin–orbit coupling", "program": "our DFT code", "known_error": "We have no test with 4f electrons held in the core, and in our tests on 54 other crystals with direct gaps over 1.2 eV, it missed the refractive index measured below the gap by 3% on average."}, "notes": ["The 4f electrons of Dy are held in the core, so every transition from or to them is missing, and the real crystal can absorb light below these onsets.", "Spin–orbit coupling, which is left out, may lower the onsets.", "The onsets share the error of HSE06's gap. In our tests on six semiconductors with 4f electrons in the core, HSE06's gap was narrower than the measured one, mostly an edge of absorption, by 0.35 eV on average and by up to 0.6.", "The remaining notes are on the crystal's structure and ground state.", "Dy is calculated as trivalent, with its 4f electrons held in the core, so their moment and levels are left out. Its PAW file is pslibrary's, regenerated with an added f projector that was set by agreement with VASP.", "The gap in r²SCAN is typically 20 to 30% too narrow, by our tests."], "caution": "Some of these results are doubtful; see the notes after them.", "values": {"refractive_index_at_long_wavelengths": 2.67, "electronic_permittivity": 7.12, "refractive_index_at_589_nm": 2.89, "refractive_index_at_589_nm_by_polarisation": {"along a": 2.83, "along b": 2.97, "along c": 2.86}, "birefringence_at_long_wavelengths": 0.082, "birefringence_at_589_nm": 0.14, "abbe_number": null, "onset_of_direct_absorption_at_1_per_μm_eV": 2.42, "onset_above_band_gap_eV": 0.63, "onset_of_direct_absorption_at_10_per_μm_eV": 3.4, "direct_absorption_at_589_nm_per_μm": 0.21, "efficiency_of_an_ideal_solar_cell_0.5_μm_thick_by_direct_absorption_percent": 12.8}, "structure": {"cell": {"a": 13.472, "b": 16.448, "c": 3.837}, "sites": [["Dy", "4g", 0.249, 0.107, 0], ["Dy", "4g", 0.3105, 0.854, 0], ["Dy", "4g", 0.4609, 0.2757, 0], ["In", "2a", 0, 0, 0], ["In", "2c", 0, 0.5, 0], ["S", "4g", 0.1125, 0.2538, 0], ["S", "4g", 0.1117, 0.8823, 0], ["S", "4g", 0.1821, 0.713, 0], ["S", "4g", 0.1922, 0.4794, 0], ["S", "4g", 0.4038, 0.5865, 0], ["S", "4g", 0.48, 0.1049, 0]], "relaxed_in": "r²SCAN", "starting_structure": "a calculated one from the Materials Project"}, "ground_state": {"method": "r²SCAN", "program": "our DFT code", "energy_above_hull_meV_per_atom": 5, "magnetic_order_without_4f_moments": "none"}, "notes_on_the_results": {"notes": ["Every transition is moved up by 0.47 eV, which makes the least direct gap 1.79 eV, as in HSE06. That is also its band gap.", "The transition across r²SCAN's least direct gap, at Γ, is forbidden or nearly so: its Kane energy 2|p|²/m is under 0.01 eV. The first transition at that point whose mean Kane energy is 1 eV or more lies 0.87 eV higher.", "Direct absorption that is under 1 per μm, but can still matter in a thick piece, begins at the least direct gap of 1.79 eV.", "Some polarisation reaches 1 per μm at 2.28 eV, and at 2.51 eV all of them do, a spread of 0.23 eV. By axis, it is first reached at 2.46 eV along a, 2.28 eV along b and 2.51 eV along c.", "Up to 9 eV, the mean ε₂, smoothed by 0.1 eV, has a peak of 12 at 5.6 eV.", "Light of 589 nm lies above the direct gap, so the index there is the real part of a complex one, which we haven't tested and which can change fast with the wavelength. The mean index rises by 0.2266 from 656 to 486 nm, for an Abbe number of 8.3, which doesn't count, since the crystal absorbs at or near those wavelengths.", "Sunlight (AM1.5G) offers 19.9 mA/cm² above the band gap of 1.79 eV, of which a film 500 nm thick on a mirror, with no reflection at its front, absorbs 9.4. With only the radiative loss of a perfect absorber with that gap, a film's efficiency would be 12.8%.", "The remaining notes are on the crystal's structure and ground state.", "The crystal's relaxation began in space group P2_12_12 with 40 atoms in the primitive cell, and ended within 0.03 Å of the higher symmetry of space group Pnnm."]}, "run_times": {"this_property": ["Our DFT code, HSE06 single point with band energies (40 atoms, 10 k-points, bands at 7 k-points): 6.1 min on 32 vCPUs (AMD EPYC).", "Our DFT code, r²SCAN single point with independent-particle optics (40 atoms, 24 k-points, 384 bands, k·p interpolation between the k-points): 1.7 min on 16 vCPUs (AMD EPYC).", "Our DFT code, r²SCAN single point with independent-particle optics (40 atoms, 24 k-points, 1 k-point for the optics, 116 empty bands): 51 s on 16 vCPUs (AMD EPYC).", "Together these used 3.9 vCPU-hours."]}}